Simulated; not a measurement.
{"formula": "Ag4InGa2", "space_group": "P1", "property": "Bader charges", "method": {"name": "r²SCAN, with Bader's analysis of the density", "program": "our DFT code", "known_error": "In our tests on over 100 crystals, our DFT code's and VASP's mean charges of an element differed by 0.01 e in the median, and by about 0.3 e at most, in perchlorates, where our DFT code's match a calculation with all the electrons."}, "notes": ["Sites are numbered by element in the order of the structure's list, and are given only where an element's atoms differ by 0.05 e or more.", "A Bader charge is not an oxidation state: in a salt it's usually smaller, and in an alloy it also counts how the atoms share the space.", "Our own script averages the atoms' charges, and gives any maximum of the density on a bond between two like atoms of a non-metal or metalloid to those atoms.", "Electrons between the atoms, as in an electride, count as an atom's unless the density has a maximum there."], "caution": "The crystal's structure or ground state is in some doubt; see the notes after the results.", "structure": {"cell": {"a": 6.055, "b": 7.019, "c": 7.395, "alpha": 116.16, "beta": 108.16, "gamma": 96.84}, "sites": [["Ag", "1a", 0, 0, 0], ["Ag", "1a", 0.1268, 0.8406, 0.6143], ["Ag", "1a", 0.2922, 0.482, 0.649], ["Ag", "1a", 0.3757, 0.064, 0.3954], ["Ag", "1a", 0.4552, 0.6559, 0.1203], ["Ag", "1a", 0.5701, 0.2585, 0.8578], ["Ag", "1a", 0.7932, 0.4809, 0.6551], ["Ag", "1a", 0.8736, 0.0582, 0.3953], ["In", "1a", -0.0365, 0.6651, 0.1245], ["In", "1a", 0.6081, 0.8162, 0.5824], ["Ga", "1a", 0.0852, 0.2708, 0.8355], ["Ga", "1a", 0.4076, 0.3467, 0.2396], ["Ga", "1a", 0.5063, 0.9504, 0.9964], ["Ga", "1a", 0.8931, 0.3766, 0.2815]], "relaxed_in": "r²SCAN", "starting_structure": "a calculated one from the Alexandria database"}, "values": {"mean_charges_e": {"Ag": -0.16, "In": 0.38, "Ga": 0.14}, "charges_of_unlike_sites_e": {"Ag1": -0.25, "Ag2": -0.15, "Ag3": -0.08, "Ag4": -0.11, "Ag5": -0.26, "Ag6": -0.16, "Ag7": -0.14, "Ag8": -0.16, "Ga1": 0.18, "Ga2": 0.1, "Ga3": 0.16, "Ga4": 0.11}, "mean_basin_volumes_Å3": {"Ag": 18.7, "In": 19.6, "Ga": 16.6}}, "ground_state": {"method": "r²SCAN", "program": "our DFT code", "energy_above_hull_meV_per_atom": 61, "magnetic_order": "none"}, "notes_on_the_results": {"notes": ["The remaining notes are on the crystal's structure and ground state.", "The crystal's relaxation moved far from the starting structure."]}, "run_times": {"this_property": ["Our DFT code, r²SCAN single point with Bader charges (14 atoms, 336 k-points): 1.7 min on 16 vCPUs (Intel Xeon)."]}}